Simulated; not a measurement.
{"formula": "NaOH", "space_group": "Pbcm", "property": "effective masses", "method": {"name": "r²SCAN without spin–orbit coupling or phonons, as the bare bands' conductivity masses, averaged over each edge's carriers at 300 K", "program": "The DFT code and BoltzTraP2 26.3.1", "known_error": "In our tests against HSE06 with spin–orbit coupling, r²SCAN's mean masses were 8% off for the electrons of 12 semiconductors and 13% off for the holes of nine, which were mostly too light."}, "notes": ["A carrier's mass is the harmonic mean over directions.", "The distance to the next band is the least at one k-point, among the states within 0.1 eV of the edge.", "The remaining notes are on the crystal's structure and ground state.", "The gap in r²SCAN is typically 20 to 30% too narrow, by our tests."], "structure": {"cell": {"a": 3.129, "b": 5.934, "c": 6.124}, "sites": [["Na", "4c", 0.1636, 0.25, 0], ["O", "4d", 0.2894, 0.5724, 0.25], ["H", "4d", 0.4522, 0.9835, 0.25]], "relaxed_in": "r²SCAN", "starting_structure": "a calculated one from the Materials Project"}, "values": {"electron_mass_mₑ": 0.46, "electron_masses_by_direction_mₑ": {"along b": 0.45, "along c": 0.47, "along a": 0.47}, "electron_density_of_states_mass_mₑ": 0.46, "effective_density_of_conduction_states_at_300_K_per_cm3": 7.8e+18, "conduction_bottom_at": "Γ", "distance_to_the_next_conduction_band_eV": 2.61, "hole_mass_mₑ": 1.9, "hole_masses_by_direction_mₑ": {"along b": 0.94, "along a": 2.1, "along c": 16}, "hole_density_of_states_mass_mₑ": 2.9, "effective_density_of_valence_states_at_300_K_per_cm3": 1.2e+20, "valence_top_at": "Γ", "distance_to_the_next_valence_band_eV": 0.0}, "ground_state": {"method": "r²SCAN", "program": "dft", "energy_above_hull_meV_per_atom": 0, "magnetic_order": "none"}, "run_times": {"this_property": ["r²SCAN single point with band energies, 3 runs (12 atoms, 90 k-points): from 6 s (bands at 25 k-points) to 10 s (bands at 153 k-points) on 4 vCPUs (AMD EPYC), summing to 25 s.", "r²SCAN single point with band energies, 3 runs (12 atoms, 90 k-points): from 4 s (bands at 212 k-points) to 7 s (bands at 320 k-points) on 16 vCPUs (AMD EPYC), summing to 17 s.", "BoltzTraP2, band interpolation and Boltzmann transport (12 atoms, 5 bands, 452 irreducible k-points): 25 s on 4 vCPUs (Intel Xeon).", "Together these used 7.9 vCPU-minutes."]}}